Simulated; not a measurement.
{"formula": "MnFeCrSe4", "space_group": "P4_122", "property": "magnetic ground state among collinear orders", "method": {"name": "r²SCAN", "program": "dft", "known_error": "On metals of V to Ni other than oxides and halides in our tests, it told rightly whether a magnet has a net moment or is an antiferromagnet in 82 of 96, made strong magnets' net moments 14% too large on average, and gave moments to 13 of 22 that have no magnetic order. Its competing phases and elements may have used any of our builds. Put on one zero, their energies agreed within 0.13 meV per atom in nine of ten, but about one magnetic run in fifty ended in another state."}, "notes": ["The moments are spins alone, and a site's is that within a sphere whose radius is about 0.4 of its atom's shortest bond.", "A label such as Se1 counts that element's sites, in the structure's order.", "The polarisation is averaged over about 0.1 eV.", "r²SCAN can give a metal moments that are too large, or that the real one lacks, and can choose the wrong order."], "caution": "Some of these results are doubtful; see the notes after them.", "values": {"magnetic_order": "ferrimagnetic", "kind_of_order_is_decided_in_this_method": true, "net_moment_μB_per_formula_unit": 3.0, "magnetisation_T": 0.23, "site_moments_μB": {"Mn": 4.06, "Fe": -3.72, "Cr": 2.98, "Se1": -0.18, "Se2": -0.15}, "spin_polarisation_at_fermi_level_percent": 100, "whole_band_gap_of_the_insulating_spin_eV": 1.8, "list_of_orders": [{"order": "the ground state's order (spins opposed in none of the Fe–Fe pairs at 3.72 Å, all of the Cr–Fe pairs at 3.77 Å, none of the Cr–Mn pairs at 4.39 Å and all of the Cr–Fe pairs at 6.48 Å)", "energy_meV_per_magnetic_atom": -137}, {"order": "Fe and Cr opposed to Mn (spins opposed in none of the Fe–Fe pairs at 3.72 Å, none of the Cr–Fe pairs at 3.77 Å, all of the Cr–Mn pairs at 4.39 Å and none of the Cr–Fe pairs at 6.48 Å)", "energy_meV_per_magnetic_atom": -103}, {"order": "spins opposed in all of the Fe–Fe pairs at 3.72 Å, half of the Cr–Fe pairs at 3.77 Å, all of the Cr–Mn pairs at 4.39 Å and half of the Cr–Fe pairs at 6.48 Å", "energy_meV_per_magnetic_atom": -62}, {"order": "parallel spins", "energy_meV_per_magnetic_atom": 0}, {"order": "Cr opposed to Mn and Fe (spins opposed in none of the Fe–Fe pairs at 3.72 Å, all of the Cr–Fe pairs at 3.77 Å, all of the Cr–Mn pairs at 4.39 Å and all of the Cr–Fe pairs at 6.48 Å)", "energy_meV_per_magnetic_atom": 35}]}, "structure": {"cell": {"a": 7.532, "c": 10.617}, "sites": [["Mn", "4c", 0.2538, 0.2538, 0.375], ["Fe", "4a", 0, 0.2448, 0], ["Cr", "4b", 0.5, 0.2483, 0], ["Se", "8d", 0.0157, 0.253, 0.7567], ["Se", "8d", 0.2519, 0.4784, 0.9894]], "relaxed_in": "r²SCAN", "starting_structure": "a calculated one from the Open Quantum Materials Database"}, "ground_state": {"method": "r²SCAN", "program": "dft", "energy_above_hull_meV_per_atom": 38}, "notes_on_the_results": {"notes": ["By their coarse meshes of k-points, the list's energies can be several meV off.", "Spins are parallel out to 3.72 Å, and opposed in all of the Cr–Fe pairs at 3.77 Å and in none of the Cr–Cr pairs at 3.77 Å.", "This is the lowest state found from 71 collinear starts. The list's distances and energies, per Mn or Fe or Cr atom, are from rougher runs with fewer k-points, on one structure close to the final one. With the two compared states relaxed and with the full k-points, this state lies 129 meV per Mn or Fe or Cr atom below parallel spins. The list leaves out further states, from −60 up.", "It is a half-metal, with its gap in the minority spin.", "The ground state's bands, in r²SCAN, touch or overlap only slightly, and that functional can close a real gap."]}}